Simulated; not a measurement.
{"formula": "LiAg2PS4", "space_group": "I-42m", "property": "relaxed structure and formation energy", "method": {"name": "r²SCAN", "program": "dft", "known_error": "On compounds other than oxides and halides in our tests, it missed measured formation enthalpies by 0.06 eV per atom and volumes by 1.6% on average. Its competing phases and elements may have used any of our builds. Put on one zero, their energies agreed within 0.13 meV per atom in nine of ten, but about one magnetic run in fifty ended in another state."}, "notes": ["A learned potential took the relaxation's first steps, and DFT finished it. No distortion of lower symmetry was looked for, except any that an order of spins or orbitals brings, so the crystal may be unstable against one.", "The hull is built from a list of measured and predicted phases of these elements, in the same method. Most of those were relaxed by a learned potential and then loosely by DFT, which in a few left the potential's cell as it was.", "In our tests the cohesive energies of 22 transition metals missed by 0.4 eV per atom on average, and a compound carries its elements' errors in proportion.", "The formation energy is relative to bcc Li, fcc Ag, black P (measured enthalpies usually start from red P or else from white P, which lies higher) and orthorhombic S₈.", "Our list of phases has no other structure of this formula, so none was compared.", "r²SCAN puts Cu's and Ag's filled d levels too high, so such a compound's gap is typically 0.6 to 1.1 eV too narrow, and can close."], "values": {"formation_energy_eV_per_atom": -0.519, "energy_above_hull_meV_per_atom": 22, "cohesive_energy_eV_per_atom": 3.33, "band_gap_eV": 2.01, "gap_is_direct": false, "least_direct_gap_eV": 2.15, "density_g_per_cm3": 3.73, "volume_Å3_per_atom": 21.27, "magnetic_order": "none", "dimensions_of_bonding": 3, "is_polar": false, "nearest_neighbours_Å": {"P–S": 2.06, "Ag–S": 2.53, "Li–S": 2.54}, "neighbours": {"Li": "4 S at 2.54 Å [LiS₄ tetrahedron, angles 102 to 126°]", "Ag": "4 S at 2.53 Å [AgS₄ tetrahedron, angles 105 to 112°]", "P": "4 S at 2.06 Å", "S": "1 P at 2.06 Å, 2 Ag at 2.53 Å and 1 Li at 2.54 Å"}, "shortest_distances_of_other_pairs_Å": {"Li–Ag": 3.9, "Ag–Ag": 3.96}, "lowest_mixture_of_other_formulas": [{"formula": "Ag3PS4", "space_group": "Pmn2_1", "share_of_atoms": 0.5, "formation_energy_eV_per_atom": -0.266, "structure_is_from": "the Materials Project"}, {"formula": "Li2AgPS4", "space_group": "Pmn2_1", "share_of_atoms": 0.5, "formation_energy_eV_per_atom": -0.816, "structure_is_by_analogy": true}], "energy_above_that_mixture_meV_per_atom": 22}, "structure": {"cell": {"a": 5.605, "c": 10.832}, "sites": [["Li", "2a", 0, 0, 0], ["Ag", "4d", 0, 0.5, 0.25], ["P", "2b", 0, 0, 0.5], ["S", "8i", 0.2147, 0.2147, 0.393]], "relaxed_in": "r²SCAN", "before_relaxation": {"source": "a calculated one from the Open Quantum Materials Database", "space_group": "I-42m", "cell": {"a": 5.772, "c": 10.299}, "sites": [["Li", "2a", 0, 0, 0], ["Ag", "4d", 0, 0.5, 0.25], ["P", "2b", 0, 0, 0.5], ["S", "8i", 0.2127, 0.2127, 0.3912]]}}, "notes_on_the_results": {"notes": ["Through its 4 S, Li shares corners with 8 Ag and 4 P. Through its 4 S, Ag shares corners with 4 Li, 4 Ag (Ag–S–Ag 103°) and 4 P. Through its 4 S, P shares corners with 4 Li and 8 Ag.", "No moments survive from a start with parallel spins.", "The band gap is indirect, from the zone-boundary point k = (0.5, 0.5, 0) to Γ. The least direct gap lies at the zone-boundary point k = (0.5, 0.5, 0.5). Here k is in the reciprocal axes of the conventional cell."]}, "run_times": {"relaxation_and_ground_state": ["The learned potential PET-MAD, first guess at the structure, which DFT may not use (8 atoms): 15 s on 4 vCPUs (Intel Xeon).", "r²SCAN single point, 2 runs (8 atoms): 9 s (245 k-points) and 10 s (75 k-points, spin-polarised) on 4 vCPUs (Intel Xeon).", "r²SCAN relaxation (8 atoms, 75 k-points, 5 steps): 6 s on 4 vCPUs (Intel Xeon).", "r²SCAN single point with band energies, 2 runs (8 atoms, 75 k-points): 6 s (bands at 13 k-points) and 7 s (bands at 39 k-points) on 4 vCPUs (Intel Xeon).", "Together these used 3.5 vCPU-minutes."]}}